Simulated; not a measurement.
{"formula": "Ba2ScSbO6", "space_group": "Fm-3m", "property": "Mössbauer parameters", "of": {"nucleus": "121Sb"}, "method": {"name": "r²SCAN", "program": "dft", "known_error": "In our tests its isomer shifts missed 16 measured ones by 0.5 mm/s on average, and its quadrupole couplings missed 83 measured ones of various elements, three of them Sb's, by 10% in the median."}, "notes": ["The parameters are for atoms at rest.", "The isomer shift is against InSb, from the density at the nucleus by a straight line that is fitted to measured shifts. In our tests that line put InSb itself at +0.47 mm/s, and not at zero. How well it ranks similar crystals hasn't been tested.", "The values leave out spin–orbit coupling.", "The remaining notes are on the crystal's structure and ground state.", "The gap in r²SCAN is typically 20 to 30% too narrow, by our tests."], "structure": {"cell": {"a": 8.222}, "sites": [["Ba", "8c", 0.25, 0.25, 0.25], ["Sc", "4a", 0, 0, 0], ["Sb", "4b", 0.5, 0.5, 0.5], ["O", "24e", 0.257, 0, 0]], "relaxed_in": "r²SCAN", "starting_structure": "a calculated one from the Materials Cloud three-dimensional crystals database, as copied in the data set Massive Atomic Diversity"}, "values": {"sites": {"Sb": {"isomer_shift_mm_per_s": 8.38, "quadrupole_coupling_mm_per_s": 0}}}, "ground_state": {"method": "r²SCAN", "program": "dft", "energy_above_hull_meV_per_atom": 0, "magnetic_order": "none"}, "notes_on_the_results": {"notes": ["By Löwdin's projections, Sb's valence shell holds 0.94 s and 1.80 p electrons. These counts move charge from anions to cations, so they compare only between sites with like neighbours, and to about 0.03 electron. In a few test crystals an s electron was worth about −19 mm/s of shift, and a p electron +1."]}, "run_times": {"this_property": ["r²SCAN single point with electric field gradients (10 atoms, 7×7×7 k-mesh): 3 s on 4 vCPUs (AMD EPYC).", "r²SCAN single point (10 atoms, 7×7×7 k-mesh): 4 s on 4 vCPUs (AMD EPYC).", "Together these used 28 vCPU-seconds."]}}